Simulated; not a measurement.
{"material": "GaN with Sc on 25% of the cation sites, with the dopants filling whole columns along c, stress-free", "series": ["GaN with 12 Sc on cation sites, in a cell of 48 formula units, stress-free: the dopants' arrangement changes", "GaN with n Sc on cation sites, in a cell of 48 formula units, with the dopants filling whole columns along c, stress-free: the number n changes"], "method": "Plane-wave PAW DFT in our DFT code, with static nuclei, in a neutral periodic cell of 48 formula units, Ga36Sc12N48. Structures were searched with the learned potential PET-MAD, which also proposed the steps, and relaxed on r²SCAN+rVV10's forces at the k-point (¼, ¼, ¼). Values in r²SCAN, PBEsol and LDA are each relaxed again in that functional, on its own lattice, and HSE06's are single points on the r²SCAN+rVV10 structures. Energies, gaps and charges are taken on four k-points that include Γ, after a search for lower electronic states, which also tries spin in the main method, and in the others if the gap is narrow. A gap is between the last filled and the first empty level there, a defect's included. The smooth cutoff is centred at 570 eV, or 510 eV in HSE06. The cell's size and c/a are free, and it keeps its hexagonal shape. Coordinations are Hoppe's effective ones, with their weighted bond lengths. The dopants' and vacancies' sites aren't searched again in the reversed state, so it can differ in energy. Uniform reversal is a climbing elastic band on which the columns of atoms along c are held in step. The atoms are otherwise free. A barrier is its top over the starting state. That top wasn't tested for a second unstable direction, so a lower way may lie beside it. The polarisation is half the charge that a reversal moves along c, by Berry phases. Those phases, and the images' and the reversed state's energies, are at (¼, ¼, ¼). The steepest slope is the field along c at which the band's own path would run downhill throughout. Nothing is relaxed in a field, so it only estimates the intrinsic coercive field. Real films switch by nuclei and moving walls, at lower fields. The free path holds no atoms, and its barrier depends on the cell's size. It was searched with PET-MAD, on which its way between the saddles rests. The other methods have only the saddle that is highest in the main one.", "known_errors": ["The checks against measurements give mean differences, for r²SCAN+rVV10 unless another method is named. Our marks were set beforehand. A value's is in brackets, and changes between compositions or stresses have to be within 50% of their size, with 80% going the right way.", "The polarisation, against the remanent one of AlScN, AlBN, AlYN, AlGdN, GaScN and ZnMgO films: 7% off on 15 values (mark 10%); the changes are 37% off; 6 of 6 go the right way. This met our marks.", "The steepest slope of a uniform reversal's energy against its polarisation, in stress-free cells, against alloy films' coercive fields: 4.0 times as large on 9 values (mark 50%). This missed our marks. In clamped AlScN it's 6 times. Films switch by nuclei and moving walls.", "That slope's relative changes, against those of coercive fields: the changes are 39% off; 12 of 14 go the right way. This met our marks.", "Barriers have no measured values. Other dopants weren't checked, nor the effects of vacancies.", "VASP's r²SCAN+rVV10 differs by 1% on 6 barriers (of 228 meV per formula unit on average).", "In undoped crystals, on 24 barriers (of 409 meV per formula unit on average), the differences from the RPA are 3% for r²SCAN+rVV10, 4% for r²SCAN, 8% for PBEsol, 4% for LDA and 2% for HSE06.", "The free path is searched twice, the second time harder, and the lower sound one is kept. ", "Our DFT code warns that the Berry phases' mesh is coarse, but 2×2×4 k-points changed 7 polarisations by 0.2% at most.", "Another quasi-random arrangement of the dopants changed 12 uniform barriers by 4% on average, and 19 meV per formula unit at most."], "starting_state": {"r²SCAN+rVV10": {"a_A": 3.267, "c_A": 5.191, "c_over_a": 1.589, "mean_u": 0.3835, "least_and_most_buckling_of_a_column_A": [0.47, 0.66], "volume_per_cation_site_A3": 24.0, "by_element": {"Ga": {"coordination": 4.0, "bond_A": 1.954, "bader_charge_e": 1.65}, "Sc": {"coordination": 4.0, "bond_A": 2.078, "bader_charge_e": 1.9}, "N": {"coordination": 3.9, "bond_A": 1.977, "bader_charge_e": -1.71}}}, "gap_eV": {"r²SCAN+rVV10": 2.85, "HSE06": 3.68}}, "uniform_reversal": {"by the layered hexagonal structure": {"motion": "Each buckled layer flattens, and buckles the other way.", "barrier_meV_per_formula_unit": {"r²SCAN+rVV10": 278.2, "r²SCAN": 289.2, "PBEsol": 257.4, "LDA": 262.0, "HSE06": 285.9}, "polarisation_uC_per_cm2": {"r²SCAN+rVV10": 121.0, "r²SCAN": 120.7, "PBEsol": 121.0, "LDA": 123.2}, "steepest_slope_as_a_field_there_and_back_MV_per_cm": {"r²SCAN+rVV10": [29.0, 29.1], "r²SCAN": [30.3, 29.9], "PBEsol": [27.0, 27.1], "LDA": [27.6, 27.6]}, "reversed_state's_energy_meV_per_formula_unit": {"r²SCAN+rVV10": -0.1, "r²SCAN": -0.1, "PBEsol": -0.1, "LDA": -0.1}, "r²SCAN+rVV10": {"anions'_mean_travel_against_the_cations_A": 1.21, "effective_charge_of_an_anion_over_that_travel_e": -3.0, "images": {"charge_switched_uC_per_cm2": [0.0, 6.4, 15.5, 29.2, 50.1, 81.1, 121.0, 160.8, 191.8, 212.8, 226.4, 235.5, 242.0], "energy_meV_per_formula_unit": [0.0, 14.4, 52.9, 109.8, 178.8, 246.6, 278.3, 246.6, 178.8, 109.7, 52.9, 14.4, -0.1], "largest_force_left_eV_per_A": 0.03}}, "top": {"r²SCAN+rVV10": {"a_A": 3.416, "c_A": 4.563, "c_over_a": 1.336, "mean_u": 0.5, "least_and_most_buckling_of_a_column_A": [0.0, 0.0], "volume_per_cation_site_A3": 23.05, "by_element": {"Ga": {"coordination": 4.0, "bond_A": 1.989, "bader_charge_e": 1.68}, "Sc": {"coordination": 4.6, "bond_A": 2.116, "bader_charge_e": 1.9}, "N": {"coordination": 4.1, "bond_A": 2.018, "bader_charge_e": -1.74}}}, "gap_eV": {"r²SCAN+rVV10": 1.93, "HSE06": 2.71}}}}, "lowest_free_path_found": {"search": "PET-MAD relaxed 10 paths, towards 1 reversed state. The one that was kept, by its r²SCAN+rVV10 top, began as the route by the layered hexagonal structure, taken by single columns. It has 19 high summits in PET-MAD, of which r²SCAN+rVV10 refined 1.", "barrier_meV_per_formula_unit": {"r²SCAN+rVV10": 98.5, "r²SCAN": 93.1, "PBEsol": 91.5, "LDA": 97.9, "HSE06": 89.9}, "r²SCAN+rVV10": {"barrier_eV_per_cell": 4.73, "barrier_over_the_lowest_uniform_one": 0.35, "columns_at_the_top": {"under a fifth of the way": 14, "on their way": 1, "over four fifths of the way": 9}}, "top": {"r²SCAN+rVV10": {"a_A": 3.278, "c_A": 5.27, "c_over_a": 1.608, "mean_u": 0.4774, "least_and_most_buckling_of_a_column_A": [-0.69, 0.7], "volume_per_cation_site_A3": 24.52, "by_element": {"Ga": {"coordination": 3.9, "bond_A": 1.949, "bader_charge_e": 1.65}, "Sc": {"coordination": 4.0, "bond_A": 2.075, "bader_charge_e": 1.9}, "N": {"coordination": 3.9, "bond_A": 1.973, "bader_charge_e": -1.71}}}, "gap_eV": {"r²SCAN+rVV10": 2.53, "HSE06": 3.36}}}, "changes": {"from": "GaN with Sc on 25% of the cation sites, stress-free", "the barrier to uniform reversal by the layered hexagonal structure, in meV per formula unit": {"r²SCAN+rVV10": 10.0, "r²SCAN": 10.4, "PBEsol": 9.1, "LDA": 9.9, "HSE06": 9.8, "methods_agree_on_the_sign": "yes"}, "the barrier on the lowest free path found, in meV per formula unit": {"r²SCAN+rVV10": 3.1, "r²SCAN": 2.4, "PBEsol": 2.8, "LDA": 3.5, "HSE06": 1.8, "methods_agree_on_the_sign": "too close to tell"}, "the polarisation that reverses by the layered hexagonal structure, in μC/cm²": {"r²SCAN+rVV10": -0.4, "r²SCAN": -0.4, "PBEsol": -0.5, "LDA": -0.5, "methods_agree_on_the_sign": "yes"}}, "r²SCAN+rVV10_structure_at_the_top_by_the_layered_hexagonal_structure": {"cell_A": [[10.247, 0.0, 0.0], [0.0, 11.832, 0.0], [0.0, 0.0, 9.126]], "fractional_positions": {"Ga": "0.9958 0.0004 0.9709; 0.1602 0.2504 0.9708; 0.9994 0.1642 0.2208; 0.1636 0.4156 0.2208; 0.9958 0.0004 0.4709; 0.1602 0.2504 0.4708; 0.9994 0.1642 0.7208; 0.1636 0.4156 0.7208; 0.9972 0.5021 0.9709; 0.1608 0.7544 0.9708; 0.0031 0.6711 0.2208; 0.1608 0.9212 0.2208; 0.9972 0.5021 0.4709; 0.1608 0.7544 0.4708; 0.0031 0.6711 0.7208; 0.1608 0.9212 0.7208; 0.5038 0.2438 0.9709; 0.3293 0.1673 0.2208; 0.5038 0.2438 0.4709; 0.3293 0.1673 0.7208; 0.5025 0.7548 0.9709; 0.5018 0.9235 0.2209; 0.5025 0.7548 0.4709; 0.5018 0.9235 0.7209; 0.6721 0.9965 0.9709; 0.8323 0.2451 0.9708; 0.6692 0.1567 0.2209; 0.6721 0.9965 0.4709; 0.8323 0.2451 0.4708; 0.6692 0.1567 0.7209; 0.6695 0.4986 0.9709; 0.8372 0.7518 0.9710; 0.8380 0.9182 0.2209; 0.6695 0.4986 0.4709; 0.8372 0.7518 0.4710; 0.8380 0.9182 0.7209", "Sc": "0.3314 0.0019 0.9709; 0.5042 0.4062 0.2209; 0.3314 0.0019 0.4709; 0.5042 0.4062 0.7209; 0.3283 0.4967 0.9709; 0.3299 0.6748 0.2209; 0.3283 0.4967 0.4709; 0.3299 0.6748 0.7209; 0.8393 0.4129 0.2209; 0.8393 0.4129 0.7209; 0.6705 0.6722 0.2209; 0.6705 0.6722 0.7209", "N": "0.9991 0.0026 0.2209; 0.1629 0.2497 0.2208; 0.9981 0.1646 0.4708; 0.1530 0.4125 0.4708; 0.9991 0.0026 0.7209; 0.1629 0.2497 0.7208; 0.9981 0.1646 0.9708; 0.1530 0.4125 0.9708; 0.0085 0.5081 0.2209; 0.1581 0.7604 0.2208; 0.9996 0.6665 0.4708; 0.1557 0.9164 0.4708; 0.0085 0.5081 0.7209; 0.1581 0.7604 0.7208; 0.9996 0.6665 0.9708; 0.1557 0.9164 0.9708; 0.3298 0.0015 0.2209; 0.5021 0.2320 0.2209; 0.3300 0.1774 0.4708; 0.5082 0.4098 0.4709; 0.3298 0.0015 0.7209; 0.5021 0.2320 0.7209; 0.3300 0.1774 0.9708; 0.5082 0.4098 0.9709; 0.3286 0.4956 0.2208; 0.5003 0.7635 0.2209; 0.3316 0.6752 0.4708; 0.5086 0.9175 0.4709; 0.3286 0.4956 0.7208; 0.5003 0.7635 0.7209; 0.3316 0.6752 0.9708; 0.5086 0.9175 0.9709; 0.6711 0.9953 0.2209; 0.8322 0.2378 0.2208; 0.6686 0.1615 0.4709; 0.8343 0.4137 0.4709; 0.6711 0.9953 0.7209; 0.8322 0.2378 0.7208; 0.6686 0.1615 0.9709; 0.8343 0.4137 0.9709; 0.6696 0.5000 0.2209; 0.8447 0.7566 0.2210; 0.6685 0.6669 0.4709; 0.8351 0.9158 0.4709; 0.6696 0.5000 0.7209; 0.8447 0.7566 0.7210; 0.6685 0.6669 0.9709; 0.8351 0.9158 0.9709"}}, "run_times": ["one route's r²SCAN+rVV10 relaxations and elastic bands in our DFT code, with starts and steps from PET-MAD (96 atoms): 1,036 s on 8 vCPUs (AMD EPYC).", "a search for paths with PET-MAD, and its r²SCAN+rVV10 saddles in our DFT code, 2 runs (96 atoms): 2,112 to 3,749 s each on 16 vCPUs (AMD EPYC, AMD EPYC 9R45).", "r²SCAN+rVV10 single points in our DFT code, with a search for lower electronic states and Bader charges (96 atoms): 616 s on 16 vCPUs (Intel Xeon).", "the phases, bands and saddle relaxed again in r²SCAN, in our DFT code, with steps from PET-MAD (96 atoms): 493 s on 8 vCPUs (AMD EPYC).", "r²SCAN single points in our DFT code, with a search for lower electronic states (96 atoms): 260 s on 16 vCPUs (Intel Xeon).", "the phases, bands and saddle relaxed again in PBEsol, in our DFT code, with steps from PET-MAD (96 atoms): 573 s on 8 vCPUs (AMD EPYC).", "PBEsol single points in our DFT code, with a search for lower electronic states (96 atoms): 54 s on 16 vCPUs (AMD EPYC).", "the phases, bands and saddle relaxed again in LDA, in our DFT code, with steps from PET-MAD (96 atoms): 574 s on 8 vCPUs (AMD EPYC).", "LDA single points in our DFT code, with a search for lower electronic states (96 atoms): 212 s on 16 vCPUs (Intel Xeon).", "HSE06 single points in our DFT code, with a search for lower electronic states (96 atoms): 1,378 s on 16 vCPUs (AMD EPYC).", "r²SCAN+rVV10 single points in our DFT code, with a search for lower electronic states and Berry phases (96 atoms): 958 s on 16 vCPUs (Intel Xeon).", "r²SCAN single points in our DFT code, with a search for lower electronic states and Berry phases (96 atoms): 471 s on 16 vCPUs (Intel Xeon).", "PBEsol single points in our DFT code, with a search for lower electronic states and Berry phases (96 atoms): 113 s on 16 vCPUs (AMD EPYC).", "LDA single points in our DFT code, with a search for lower electronic states and Berry phases (96 atoms): 113 s on 16 vCPUs (Intel Xeon)."]}